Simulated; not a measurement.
{"formula": "Cr2NiPd9", "space_group": "P4/mmm", "property": "magnetocrystalline anisotropy and orbital moments", "method": {"name": "r²SCAN with spin–orbit coupling, in the projected form, by second variation, summed by tetrahedra", "program": "dft", "known_error": "On 20 ferromagnetic metals in our tests, given their measured structures and orders, it had the measured easy direction for 16 and the anisotropy constant within a factor of two for 10, but another order can reverse its sign. r²SCAN has no unique form for spins that can tilt. On 60 random magnets with small cells, in the DFT code but with smearing, older PAW data and coarser k-meshes, the spin–orbit part in its multicollinear form, which we trust less, differed from the projected form's by a median of 21%, and had the other sign for 6. In the projected form, second variation came within 10% of self-consistent runs for 56 of the 58 of those that had both."}, "notes": ["The anisotropy is for 0 K, and includes the dipolar energy. We haven't tested the orbital moments against measurements.", "The remaining notes are on the crystal's structure and ground state.", "r²SCAN puts the magnetic metals Cr, Fe and Co too low in energy beside many of their compounds, so one that has been made can seem unstable, most of all where that element is among its competing phases.", "r²SCAN can give a metal moments that are too large, or that the real one lacks, and can choose the wrong order."], "values": {"anisotropy_constant_MJ_per_m3": 0.063, "anisotropy_energy_meV_per_magnetic_atom": 0.023, "easy_axis": "c", "direction_is_clear_of_the_k_point_error": false, "orbital_moments_μB": {"spins along c": {"Cr": 0.021, "Ni": 0.103}, "spins along a": {"Cr": 0.022, "Ni": 0.109}}}, "structure": {"cell": {"a": 3.871, "c": 11.603}, "sites": [["Cr", "2g", 0, 0, 0.3305], ["Ni", "1a", 0, 0, 0], ["Pd", "1c", 0.5, 0.5, 0], ["Pd", "2e", 0, 0.5, 0.5], ["Pd", "2h", 0.5, 0.5, 0.3314], ["Pd", "4i", 0, 0.5, 0.1629]], "relaxed_in": "r²SCAN", "starting_structure": "a calculated one from the Alexandria database"}, "ground_state": {"method": "r²SCAN", "program": "dft", "energy_above_hull_meV_per_atom": 21, "magnetic_order": "antiferromagnetic"}, "notes_on_the_results": {"notes": ["In the calculated order, spins are parallel out to 3.83 Å, and opposed in all of the Cr–Cr pairs at 3.87 Å and in all of the Ni–Ni pairs at 3.87 Å. The real crystal's pattern can be another.", "Spin–orbit coupling is added to the collinear state by second variation. In r²SCAN the spin moments within atomic spheres are Cr ±3.39, Ni ±1.12 μB. The magnetic atoms are taken to be those of Cr and Ni.", "The easy axis comes out as c. Spins at right angles to it, along a, cost 0.0229 meV per magnetic atom more, so K = 0.063 MJ/m³, to within about 0.038 from the k-points and how they are summed. K is too near its error, so which direction is easier isn't settled.", "In meV per magnetic atom, the energy along a less that along c is made of +0.0269 from spin–orbit coupling in second variation with smearing, −0.0169 from removing the smearing and +0.0129 from the dipolar fields between the atoms (without a sample's shape). Half the change in each element's spin–orbit energy is Cr −0.0024, Ni +0.0496, Pd −0.0218. That splits what two elements cause together equally between them, and would add up to the first part if second order were exact. The shares leave out what removing the smearing adds, so they are at best a rough guide to which element causes the anisotropy.", "Orbital moments are means over a site's atoms, projected on orthogonalised (Löwdin) atomic orbitals, in second variation, and positive where parallel to the atom's spin.", "The dipolar part is summed over the spin density of the run without spin–orbit coupling. It leaves out each atom's field on itself, taking an atom to be all the points that lie nearest to it. With touching spheres as the atoms, it would be +0.0127 meV per magnetic atom, in place of +0.0129.", "In its projected form, r²SCAN sees the spin density only along the direction that is being tested, so a tilt of the spins away from that direction has no exchange field.", "By the DFT code's own check, the state without spin–orbit coupling may be unstable. No lower one was sought, and it could have another anisotropy.", "The finest k-mesh has 1,176 points. The directions' energies are summed on it by tetrahedra, which have no smearing but converge more slowly with the k-mesh. The density, the spin and orbital moments and the elements' shares have a Gaussian smearing of 0.1 eV. The PAW data and the cutoff, of 528 eV, are the defaults of the DFT code."]}, "run_times": {"this_property": ["r²SCAN single point (24 atoms, 147 k-points, spin-polarised): 46 s on 8 vCPUs (Intel Xeon).", "NumPy and SciPy, dipolar sum over the spin density: 11 s on 8 vCPUs (Intel Xeon).", "r²SCAN single point with force-theorem magnetic anisotropy, continued from the converged state (24 atoms, 147 k-points, 1,176-point k-mesh for the non-self-consistent bands, spin-polarised): 6.6 min on 8 vCPUs (Intel Xeon).", "Together these used 60 vCPU-minutes."]}}